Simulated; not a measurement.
{"property": "capture of carriers at a defect's level", "host": "α-Al₂O₃", "formula": "Al2O3", "space_group": "R-3c", "defect": "Ca on a site of Al next to a vacancy of O", "symbol": "Ca_Al–v_O", "level": "(+1/0)", "series": ["Capture at the levels of Ca_Al–v_O in α-Al₂O₃", "Capture at the (+1/0) level of Ca_Al in α-Al₂O₃, alone and with a neighbouring defect", "Capture at the (+1/0) level of v_O in α-Al₂O₃, alone and with a neighbouring defect"], "method": "Every value is calculated by DFT, and not measured, in our plane-wave PAW DFT code. Each is under its method's name: the screened hybrid HSE06; DD-r²SCAN, which is r²SCAN with a share of 1/ε∞ = 0.322 of unscreened exact exchange; the middle-range hybrid HISS; or plain r²SCAN, whose gap is too narrow. The cell has 190 sites, on r²SCAN's lattice, with one mean-value k-point and smooth cutoffs centred on 510 eV (HSE06 and HISS) and 540 eV (DD-r²SCAN and r²SCAN). Each charge's start came from a search of many sites, shapes and spins in r²SCAN and HSE06, on an earlier build. HSE06 relaxed those starts. To find two states that a downhill path joins, one charge's structure is then given the other charge and relaxed. Each method relaxed both states at those spins, and followed each along the line through the minima, with closed shells kept unpolarised. Lower electronic states were searched for at both minima's structures, and not at the other points. The points take a looser SCF tolerance than the default, which moved a test's energy by under 0.2 meV. Where the carrier leaves its orbital on the defect, the difference of the two curves is extended as a straight line. Levels have Kumagai and Oba's correction (Phys. Rev. B 89, 195205), and count from that method's own band edges. The ions beyond the cell are added, as a second vibration that a point charge displaces, to the relaxation energies, Huang–Rhys factors, light, barriers and cross-sections. Cross-sections follow Alkauskas, Yan and Van de Walle (Phys. Rev. B 90, 075202), on each method's anharmonic curves. All take HSE06's electron–phonon coupling with the bands within 26 meV of the edge, uncorrected for the cell's charge, and a point charge's Sommerfeld factor at HSE06's harmonic mean mass. That analysis is by our own code. There is no spin–orbit coupling, dispersion term, vibrational entropy or narrowing of the gap by vibrations.", "lab_check": {"result": "This kind missed most of the marks that were set before it was compared with measurements. Only its levels passed. The figures are HSE06's, mostly for Si, Ge and GaN, and no gate oxide or silicon nitride was checked.", "levels": "Passed in HSE06 and DD-r²SCAN, and missed in the other two. 55 of 57 were found, and missed by 0.13 eV on average (10% of the gap), and by up to 0.67. DD-r²SCAN's missed by 0.13, HISS's by 0.18 and r²SCAN's by 0.28. Differences within a host missed by 0.14 eV, which is 90% of their mean size, though those over 0.2 eV had the right sign in 93% of pairs. The only three in oxides (Ga₂O₃ and ZnO) were all about 0.4 eV too shallow (34 to 71% of their depth). HSE06's gaps of GaN and AlN are 8% too narrow, and the other hybrids' 5 to 16% too wide. Oxides' gaps may be further off.", "relaxation_energies": "Missed. 20 were too large by 0.17 eV on average (53% of the measured mean), as an offset and not a factor, and the other hybrids' were larger still. In GaN about 0.07 eV of that comes from how the measured ones are defined. Changes within a host were good to 28%, and those over 0.1 eV had the right sign in 96% of pairs. Ten phonon energies were 37% too low, largely as they leave out the ions beyond the cell.", "light": "Missed. All 16 energies were too low, by 0.45 eV on average (17%; DD-r²SCAN's missed by 12% and HISS's by 11%) and by up to 1.3 in ZnO, though changes over 0.2 eV within a host all had the right sign. Ten widths in GaN were within 11% on average, but their order was unreliable.", "cross_sections": "Missed badly. 30 of 44 got a value. The 16 that release under three times their relaxation energy were off by a median factor of 10, and by up to 10⁵. The other 14 were off by a median factor of about 6,000, and by up to 10¹⁰ or more, nearly all too low, as were all 7 at attractive centres.", "barriers": "Missed. The cross-sections' own had a value for only 11, which missed by 0.02 eV on average, or as much as their size. Of the 16 classical barriers on the curves, 8 were under 0.1 eV, and the rest were 0.12 to 2.3 eV. So a high barrier or a small cross-section here doesn't show that the real capture is slow."}, "known_error": "A random sample, of 69 levels of 25 defects, was repeated in HSE06 in a cell about twice as large, at one k-point. In gaps over 2 eV the levels moved by 0.3% of the gap on average, the relaxation energies by 1.5% of their mean and the barriers by 5% of theirs. In narrower gaps those were 1.3%, 7% and 27%, the last mostly in a few cases. Cross-sections typically moved under twofold, but at worst by over 10⁵ (in Ge). By the later, fuller set of those repeats, about one in nine distances between the minima, and one in seven Huang–Rhys factors, moved by 10% or more. Searching 26 crossings in all coordinates changed their barriers by about 20% of their mean, and lowered 5 by over 0.1 eV. In a small cell, VASP's HSE06 repeated 172 sums of the two relaxation energies to 0.3% of their mean in the wider gaps, and to 0.5% in the narrower. In one more it ended in another electronic state, and was 55% higher. A barrier that rests on an extended curve is rough. Searching 61 defects again, with three times the random moves, found a lower state at 7 of their 183 stable charges (4%).", "definitions": "Q is the mass-weighted distance along the straight line from the higher charge's minimum (x = 0) to the lower's (x = 1). A charge's relaxation energy is its energy at the other's structure above its own minimum. Its phonon energy is from the cell's curvature along Q about that minimum, and its Huang–Rhys factor counts the phonons in its relaxation. A barrier on the curves is the least classical energy at which the two states meet, with the carrier at its band's edge. Tunnelling or a crossing off the line can make a real activation energy far lower, and a repulsive centre's field adds to it. Marcus's is (released − λ)²/4λ, for the mean relaxation energy λ, where the two are within twofold. A capture is inverted if it releases more than the final charge's relaxation energy. Light's energies are vertical ones, between the level and that band's edge. They're given where they lie in the gap and both charges keep the carrier on the defect, and don't show that it glows. A width is at half height, for a Gaussian. It takes one vibration along the line for all those in the cell, and so is narrower than they would give wherever soft and stiff ones both take part. A cross-section is for direct capture by many phonons alone, into one final structure, and is the coefficient over √(3kT/m), with the density-of-states mass. It leaves out capture through excited or hydrogen-like states, other vibrations, Auger capture and light, so a real one can be far larger. The carrier is taken to be in its band, though many oxides trap holes by themselves. A host's atom between the sites, with an empty site beside it, has sometimes just swung aside by about 1 Å, with its bonds whole. A small v is a vacancy.", "band_gap_eV": {"HSE06": 8.11, "DD-r²SCAN": 10.15, "HISS": 9.45, "r²SCAN": 7.15}, "level_above_valence_band_eV": {"HSE06": 4.03, "DD-r²SCAN": 5.05, "HISS": 4.71, "r²SCAN": 3.19}, "distance_between_the_minima_u½Å": {"HSE06": 1.72, "DD-r²SCAN": 1.72, "HISS": 1.73, "r²SCAN": 1.73}, "longest_move_of_an_atom_Å": {"HSE06": 0.2, "DD-r²SCAN": 0.2, "HISS": 0.2, "r²SCAN": 0.2}, "part_of_each_relaxation_energy_from_ions_beyond_the_cell_eV": 0.39, "states": [{"charge": 1, "net_spin_μB": 0, "structure_in_HSE06": "One Ca lies 0.46 Å from a 6-fold site of Al, with 7 O at 2.09 to 2.89 Å. A 4-fold site of O is empty, 1.47 Å from the Ca.", "relaxation_energy_eV": {"HSE06": 1.53, "DD-r²SCAN": 1.62, "HISS": 1.63, "r²SCAN": 1.5}, "phonon_energy_meV": {"HSE06": 57, "DD-r²SCAN": 59, "HISS": 59, "r²SCAN": 56}, "Huang_Rhys_factor": {"HSE06": 24.0, "DD-r²SCAN": 24.0, "HISS": 25.0, "r²SCAN": 23.0}}, {"charge": 0, "net_spin_μB": 1, "structure_in_HSE06": "One Ca lies 0.43 Å from a 6-fold site of Al, with 5 O at 2.10 to 2.44 Å. A 4-fold site of O is empty, 1.51 Å from the Ca.", "relaxation_energy_eV": {"HSE06": 1.52, "DD-r²SCAN": 1.59, "HISS": 1.61, "r²SCAN": 1.51}, "phonon_energy_meV": {"HSE06": 57, "DD-r²SCAN": 59, "HISS": 59, "r²SCAN": 57}, "Huang_Rhys_factor": {"HSE06": 23.0, "DD-r²SCAN": 24.0, "HISS": 24.0, "r²SCAN": 23.0}}], "electron_capture": {"reaction": "Ca_Al–v_O(+1) + e⁻ → Ca_Al–v_O(0)", "centre": "attractive", "energy_released_eV": {"HSE06": 4.09, "DD-r²SCAN": 5.1, "HISS": 4.74, "r²SCAN": 3.96}, "barrier_rests_on_an_extended_curve_in": "DD-r²SCAN and r²SCAN", "Marcus's_barrier_eV": {"HSE06": 1.07, "DD-r²SCAN": 1.9, "HISS": 1.49, "r²SCAN": 1.0}, "emitted_light_eV": {"HSE06": 2.56, "DD-r²SCAN": 3.5, "HISS": 3.13, "r²SCAN": 2.45}, "its_width_at_0_K_eV": {"HSE06": 0.76, "DD-r²SCAN": 0.78, "HISS": 0.78, "r²SCAN": 0.75}, "absorbed_light_that_frees_the_carrier_eV": {"HSE06": 5.62, "DD-r²SCAN": 6.71, "HISS": 6.37, "r²SCAN": 5.46}, "doubts_on_the_cross_section": "An attractive centre often captures much faster through its hydrogen-like states.", "direct_multiphonon_cross_section_at_300_K_cm²": {"HSE06": 2.1e-21, "DD-r²SCAN": "under 1e-24", "HISS": 2.2e-24, "r²SCAN": 7.5e-21}, "in_HSE06": {"coupling_eV_per_u½Å": 0.12, "coupling_taken_at": "Ca_Al–v_O(0)", "Sommerfeld_factor_at_300_K": 10.0, "coefficient_at_300_K_cm³_per_s": 4e-14, "cross_section_cm²": {"150 K": 1.1e-21, "450 K": 1e-20}, "its_activation_energy_near_300_K_eV": 0.07}}, "hole_capture": {"reaction": "Ca_Al–v_O(0) + h⁺ → Ca_Al–v_O(+1)", "centre": "neutral", "energy_released_eV": {"HSE06": 4.03, "DD-r²SCAN": 5.05, "HISS": 4.71, "r²SCAN": 3.19}, "Marcus's_barrier_eV": {"HSE06": 1.02, "DD-r²SCAN": 1.85, "HISS": 1.47, "r²SCAN": 0.47}, "emitted_light_eV": {"HSE06": 2.5, "DD-r²SCAN": 3.44, "HISS": 3.07, "r²SCAN": 1.69}, "its_width_at_0_K_eV": {"HSE06": 0.76, "DD-r²SCAN": 0.79, "HISS": 0.8, "r²SCAN": 0.75}, "absorbed_light_that_frees_the_carrier_eV": {"HSE06": 5.55, "DD-r²SCAN": 6.65, "HISS": 6.32, "r²SCAN": 4.7}, "direct_multiphonon_cross_section_at_300_K_cm²": {"HSE06": "under 1e-24", "DD-r²SCAN": "under 1e-24", "HISS": "under 1e-24", "r²SCAN": 3.8e-21}, "in_HSE06": {"coupling_eV_per_u½Å": 0.0023, "coupling_taken_at": "Ca_Al–v_O(+1)", "Sommerfeld_factor_at_300_K": 1.0}}, "agreement_between_methods": {"the_level_lies": {"in the gap's lower half": "HSE06, DD-r²SCAN, HISS and r²SCAN"}, "the_lower_barrier_on_the_curves_is": {"the hole's": "HSE06, DD-r²SCAN, HISS and r²SCAN"}, "the_electron's_capture_is": {"inverted": "HSE06, DD-r²SCAN, HISS and r²SCAN"}, "the_hole's_capture_is": {"inverted": "HSE06, DD-r²SCAN, HISS and r²SCAN"}, "range_of_λ_among_the_hybrids_as_percent_of_its_mean": 6}, "atoms_in_HSE06": {"orbital_that_takes_the_carrier": "By Löwdin's projections at x = 0.5 and one k-point, which can make like atoms differ, it has 26% on Al2 (mostly p), 15% on Al1 (mostly p), 14% on Ca1 (mostly d), 9% on Al3 (mostly p) and 5% on O7 (mostly p), and 1% on the half of the atoms that is furthest from the defect.", "bonds_and_near_distances_that_change_most_Å_from_+1_to_0": ["Al3–Al2 4.070 → 3.794", "Al2–Al1 3.162 → 2.908", "Al3–Al1 2.962 → 2.820", "Ca1–Al2 3.16 → 3.03", "O9–Al2 1.758 → 1.856", "O8–Al6 2.189 → 2.097", "O5–Ca1 2.870 → 2.949", "O8–Ca1 2.887 → 2.962", "Al4–O6 1.970 → 1.896", "Al5–O5 2.008 → 1.938"], "shortest_distances_between_a_vacancy's_neighbours_Å": ["Al–Ca 2.89 → 2.86 (2.79 in the perfect crystal)", "Al–Al 2.96 → 2.82 (2.65 in the perfect crystal)", "Al–Al 3.16 → 2.91 (2.79 in the perfect crystal)", "Al–Ca 3.16 → 3.03 (3.22 in the perfect crystal)", "Al–Ca 3.27 → 3.20 (3.50 in the perfect crystal)", "Al–Al 4.07 → 3.79 (3.50 in the perfect crystal)"], "columns": "atom | place at x = 0, in Å from the defect's middle | move to x = 1, in Å | moments at x = 0 and 1, in μB | Bader charges likewise", "nearest_atoms": ["Ca1 | -0.39 0.58 -0.23 | -0.02 0.03 -0.01 | 0.00 0.19 | 1.55 1.48", "O1 | 0.28 2.49 0.28 | 0.02 0.02 0.00 | 0.00 0.00 | -1.67 -1.68", "O2 | -2.42 0.67 0.26 | -0.02 0.00 0.01 | 0.00 0.00 | -1.67 -1.68", "Al1 | 1.99 -0.60 1.67 | -0.09 -0.02 -0.07 | 0.00 0.15 | 2.57 2.48", "Al2 | -0.71 -2.20 1.25 | 0.13 0.12 -0.09 | 0.00 0.22 | 2.56 2.08", "O3 | -1.31 -0.54 -1.99 | -0.01 0.00 -0.01 | 0.00 0.00 | -1.69 -1.69", "O4 | 1.03 0.72 -2.01 | 0.00 0.00 0.00 | 0.00 0.01 | -1.69 -1.69", "O5 | 2.45 0.62 0.20 | 0.05 0.03 0.00 | 0.00 0.03 | -1.72 -1.75", "O8 | 1.04 0.83 2.26 | 0.03 0.04 0.05 | 0.00 0.02 | -1.72 -1.73", "O9 | -1.28 -3.31 2.48 | 0.02 0.07 -0.06 | 0.00 0.00 | -1.73 -1.73", "Al4 | 4.26 -1.97 1.07 | -0.01 0.00 0.00 | 0.00 0.01 | 2.59 2.59", "Al5 | 4.27 0.81 -0.63 | -0.02 -0.01 0.01 | 0.00 0.00 | 2.58 2.59", "Al6 | 1.86 2.21 3.75 | -0.01 -0.02 -0.02 | 0.00 0.00 | 2.59 2.59"]}, "curves_in_HSE06": {"columns": "x | Q in u½Å | the cell's energy in eV above its own minimum, of Ca_Al–v_O(+1) | of Ca_Al–v_O(0). Brackets mark a point that the curve leaves out, as one charge's electrons are changing their state there or before it, and a dash one that wasn't obtained.", "points": ["-1.52 | -2.62 | 2.599 | (6.420)", "-1.11 | -1.92 | 1.399 | 4.729", "-0.73 | -1.25 | 0.599 | 3.252", "0.00 | 0.00 | 0.000 | 1.129", "0.25 | 0.43 | 0.071 | 0.642", "0.50 | 0.86 | 0.285 | 0.288", "0.75 | 1.29 | 0.641 | 0.073", "1.00 | 1.72 | 1.137 | 0.000", "1.35 | 2.32 | 2.058 | 0.144", "1.71 | 2.95 | 3.290 | 0.604", "2.08 | 3.58 | 4.794 | 1.404", "2.46 | 4.24 | 6.577 | 2.603"]}, "host_crystal": {"primitive_cell_Å": ["-4.7596 0.0000 0.0000", "2.3798 -4.1219 0.0000", "-2.3798 1.3740 4.3321"], "supercell_matrix": [[-2, -3, -1], [0, 2, -1], [3, 0, -1]], "nearest_image_Å": 12.7, "means_over_directions_in_r²SCAN": {"optical_permittivity": 3.1, "static_permittivity": 10.1, "mean_longitudinal_optical_phonon_meV": 108}, "masses_of_one_band_and_valley_in_HSE06": {"electron": {"density_of_states": 0.38, "harmonic_mean": 0.38}, "hole": {"density_of_states": 2.1, "harmonic_mean": 0.9}}}, "run_times": ["HSE06 relaxation and search for lower electronic states in our DFT code, 3 runs (189 atoms): 18 to 23 s each on one H100.", "HSE06 in our DFT code: both charges' relaxations, the points of both curves, and the searches for lower electronic states (189 atoms): 172 s on one H100.", "HSE06 relaxation of the perfect supercell, and band edges in the primitive cell, in our DFT code (190 atoms): 22 s on one H200.", "HSE06 electron–phonon couplings with the band edges in our DFT code (189 atoms): 100 s on one H100.", "DD-r²SCAN in our DFT code: both charges' relaxations, the points of both curves, and the searches for lower electronic states (189 atoms): 189 s on one H100.", "DD-r²SCAN relaxation of the perfect supercell, and band edges in the primitive cell, in our DFT code (190 atoms): 14 s on one H200.", "HISS in our DFT code: both charges' relaxations, the points of both curves, and the searches for lower electronic states (189 atoms): 181 s on one H100.", "HISS relaxation of the perfect supercell, and band edges in the primitive cell, in our DFT code (190 atoms): 28 s on one H200.", "r²SCAN in our DFT code: both charges' relaxations, the points of both curves, and the searches for lower electronic states (189 atoms): 593 s on 32 vCPUs (AMD EPYC 9755).", "r²SCAN relaxation of the perfect supercell, and band edges in the primitive cell, in our DFT code (190 atoms): 12 s on 32 vCPUs (AMD EPYC)."]}